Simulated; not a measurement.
{"formula": "NbOsSb", "space_group": "F-43m", "property": "elastic stiffness", "method": {"name": "r²SCAN, from the stresses under strains of about 1% with the atoms relaxed, at 0 K", "program": "dft", "known_error": "In our tests of r²SCAN on semiconductors and insulators without moments, the bulk modulus was typically 6% from the measured one (167 crystals), and the shear modulus 4%, mostly too high (57)."}, "notes": ["The constants are the independent ones, in Voigt's notation.", "The first three moduli are a polycrystal's, as Hill's means of Reuss's and Voigt's bounds, and they give the sound speeds and the Debye temperature. The hydrostatic bulk modulus is a single crystal's, in the limit of zero pressure. The minimum conductivity is Cahill's estimate of what vibrations alone would carry in the same solid fully disordered, at high temperature, and isn't the crystal's.", "An elastically stable crystal can still have unstable vibrations.", "The values leave out spin–orbit coupling."], "caution": "The crystal's structure or ground state is in some doubt; see the notes after the results.", "structure": {"cell": {"a": 6.2}, "sites": [["Nb", "4a", 0, 0, 0], ["Os", "4c", 0.25, 0.25, 0.25], ["Sb", "4b", 0.5, 0.5, 0.5]], "relaxed_in": "r²SCAN", "starting_structure": "a calculated one from the Alexandria database"}, "values": {"bulk_modulus_GPa": 196, "shear_modulus_GPa": 79.5, "young_modulus_GPa": 210, "poisson_ratio": 0.32, "elastically_stable": true, "elastic_constants_GPa": {"C11": 300, "C12": 143, "C44": 80.3}, "density_g_per_cm3": 11.3, "hydrostatic_bulk_modulus_GPa": 196, "bulk_modulus_bounds_GPa": [196, 196], "shear_modulus_bounds_GPa": [79.5, 79.5], "universal_anisotropy_index": 0.0, "bulk_over_shear_modulus": 2.46, "young_moduli_along_x_y_z_GPa": [207, 207, 207], "linear_compressibilities_along_x_y_z_per_TPa": [1.7, 1.7, 1.7], "longitudinal_sound_speed_km_per_s": 5.17, "transverse_sound_speed_km_per_s": 2.65, "mean_sound_speed_km_per_s": 2.97, "debye_temperature_K": 327, "minimum_lattice_thermal_conductivity_W_per_m_K": 0.8}, "ground_state": {"method": "r²SCAN", "program": "dft", "energy_above_hull_meV_per_atom": 0, "magnetic_order": "none"}, "notes_on_the_results": {"notes": ["The remaining notes are on the crystal's structure and ground state.", "In r²SCAN, a gap as narrow as this crystal's is often half the real one, or less."]}, "run_times": {"this_property": ["r²SCAN relaxation in a fixed cell for the elastic constants, 2 runs (3 atoms, 1,024 k-points): 30 s (4 steps) and 32 s (3 steps) on 4 vCPUs (Intel Xeon)."]}}